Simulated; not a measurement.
{"formula": "Li2TlMnCl8", "space_group": "P-1", "property": "magnetic ground state among collinear orders", "method": {"name": "r²SCAN+U (U = 1.7 eV on Mn)", "program": "dft", "known_error": "On oxides and halides with a U in our tests, it told rightly whether a magnet has a net moment or is an antiferromagnet in 158 of 184, missed measured ordered moments by 0.3 μB on average, and gave an order to 10 of 11 that really have none. Its competing phases and elements may have used any of our builds. Put on one zero, their energies agreed within 0.13 meV per atom in nine of ten, but about one magnetic run in fifty ended in another state."}, "notes": ["The moments are spins alone, and a site's is that within a sphere whose radius is about 0.4 of its atom's shortest bond.", "A label such as Cl1 counts that element's sites, in the structure's order.", "The values with spin–orbit coupling rest on a further run, with no atom moved and the spins started along c. All the others leave it out.", "In our tests on five chlorides and bromides, the gap in r²SCAN with a U was up to 1.5 eV too narrow."], "caution": "Some of these results are doubtful; see the notes after them.", "structure": {"cell": {"a": 6.069, "b": 6.214, "c": 7.591, "alpha": 87.79, "beta": 88.38, "gamma": 80.91}, "sites": [["Li", "2i", 0.4527, 0.451, 0.7465], ["Tl", "1a", 0, 0, 0], ["Mn", "1b", 0, 0, 0.5], ["Cl", "2i", 0.1975, 0.1558, 0.2771], ["Cl", "2i", 0.229, 0.1574, 0.7432], ["Cl", "2i", 0.2658, 0.6853, 0.4976], ["Cl", "2i", 0.2769, 0.6547, 0.0079]], "relaxed_in": "r²SCAN+U (U = 1.7 eV on Mn)", "starting_structure": "a calculated one from the Alexandria database"}, "values": {"magnetic_order": "ferromagnetic", "kind_of_order_is_decided_in_this_method": false, "net_moment_μB_per_formula_unit": 4.0, "magnetisation_T": 0.17, "site_moments_μB": {"Mn": 3.81, "Cl1": -0.05, "Cl2": 0.04, "Cl3": -0.05}, "with_spin_orbit": {"sizes_of_spin_moments_μB": {"Mn": 3.8}, "net_spin_moment_μB_per_formula_unit": 4.0}, "without_it_on_the_same_k_points": {"sizes_of_spin_moments_μB": {"Mn": 3.8}, "net_spin_moment_μB_per_formula_unit": 4.0}, "list_of_orders": [{"order": "spins opposed in all of the Mn–Mn pairs at 6.07 Å, all at 6.21 Å and none at 7.59 Å", "energy_meV_per_magnetic_atom": -0.1}, {"order": "parallel spins", "energy_meV_per_magnetic_atom": 0}, {"order": "spins opposed in none of the Mn–Mn pairs at 6.07 Å, none at 6.21 Å and all at 7.59 Å", "energy_meV_per_magnetic_atom": 0.5}, {"order": "spins opposed in all of the Mn–Mn pairs at 6.07 Å, all at 6.21 Å and all at 7.59 Å", "energy_meV_per_magnetic_atom": 0.6}]}, "ground_state": {"method": "r²SCAN+U", "program": "dft", "energy_above_hull_meV_per_atom": 35}, "notes_on_the_results": {"notes": ["By their coarse meshes of k-points, the list's energies can be several meV off.", "The magnetic order is undecided, since the lowest states are too close to rank with confidence. One of them has opposed spins and no net moment, and the values are for another.", "No state is clearly lower than this one, of those found from eight collinear starts. The list's distances and energies, per Mn, are from rougher runs with fewer k-points, on the structure relaxed from parallel spins. With the full k-points, and relaxed only where that promised a gain, the best other state lies 0.1 meV per Mn lower. That is so slight that parallel spins are shown by convention. In the rougher runs, an opposed order at +2.0 meV per Mn has a gap in r²SCAN+U that is 0.33 eV wider than parallel spins'. The list leaves out further states, from +1.1 up.", "The electrons with a U may settle in several states, and this is the lowest that a search found in this cell."]}}